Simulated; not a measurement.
{"series": "The inclusion of four cubically stacked layers on (0 0 0 1) in hexagonal-diamond crystals", "what_changes": "the crystal", "about": "These values are gathered from the members' own records, and the series may have further members that aren't given here. A pair of members is compared in the methods that have both. The methods disagree on it if two put it in opposite orders, each by more than any stated margin, and it's otherwise too close to tell if one is within that margin. Signs are counted likewise. A percentage is null where the mean size is within the margin. Agreement between methods doesn't show that they're right.", "quantities": [{"quantity": "the fault's energy, in mJ/m²", "methods_and_checks": ["r²SCAN relaxed a member in the DFT code, with plane waves and PAW, and any other functional is a single point on that structure, scaled to its own volume but for HSE06 and TASK. Against measured intrinsic, I2 and single Shockley faults in 20 semiconductors, the median error was 10% (6 mJ/m²) in r²SCAN, 11% in HSE06, 18% in PBEsol and 29% in LDA. r²SCAN missed by a factor of 1.7 to 4.6 in ZnO, where it was low, and in GaN, InN, BeO, ZnS and ZnSe, where it was high. Other stackings' energies weren't checked."], "members": [{"member": "Si", "r2SCAN": -138.0, "HSE06": -131.0, "PBEsol": -107.0, "LDA": -112.0}, {"member": "Ge", "r2SCAN": -165.0, "HSE06": -148.0, "PBEsol": -150.0, "LDA": -156.0}], "agreement": {"margin": 2.0, "all methods": {"on_each_member's_sign": {"agree": 2, "disagree": 0}, "on_each_pair's_order": {"agree": 1, "disagree": 0}}, "HSE06 against r2SCAN": {"on_each_member's_sign": {"agree": 2, "disagree": 0}, "on_each_pair's_order": {"agree": 1, "disagree": 0}, "mean_difference": 12.0, "mean_absolute_difference_as_percent_of_the_mean_size": 7.9, "mean_absolute_difference_in_changes_between_members_as_percent_of_their_mean_size": 37.0}, "PBEsol against r2SCAN": {"on_each_member's_sign": {"agree": 2, "disagree": 0}, "on_each_pair's_order": {"agree": 1, "disagree": 0}, "mean_difference": 23.0, "mean_absolute_difference_as_percent_of_the_mean_size": 15.2, "mean_absolute_difference_in_changes_between_members_as_percent_of_their_mean_size": 59.3}, "LDA against r2SCAN": {"on_each_member's_sign": {"agree": 2, "disagree": 0}, "on_each_pair's_order": {"agree": 1, "disagree": 0}, "mean_difference": 17.5, "mean_absolute_difference_as_percent_of_the_mean_size": 11.6, "mean_absolute_difference_in_changes_between_members_as_percent_of_their_mean_size": 63.0}}}, {"quantity": "the narrowing of the gap in the repeated cell, in eV", "methods_and_checks": ["Repeating the fault confines an edge that it doesn't bind, which lessens a narrowing or makes it negative. A lone fault has no such part. r²SCAN relaxed a member in the DFT code, with plane waves and PAW, and any other functional is a single point on that structure, scaled to its own volume but for HSE06 and TASK. Against 12 measured falls of an exciton's energy at stacking faults, HSE06's narrowing had a median error of 23% (0.03 eV). It was within 15% for six of seven faults in 4H-SiC and 78% too large for the (4,1) fault, and 31 to 52% too small in GaN, ZnO and GaAs. Other boundaries' levels weren't checked. Cells half as long again moved five narrowings by 0.02 eV (14%) on average, and more than doubled 3C-SiC's, which is polar."], "members": [{"member": "Si", "HSE06": -0.025, "r2SCAN": -0.025, "TASK": -0.028}, {"member": "Ge", "HSE06": -0.031, "r2SCAN": -0.03, "TASK": -0.031}], "agreement": {"margin": 0.01, "all methods": {"on_each_member's_sign": {"agree": 2, "disagree": 0}, "on_each_pair's_order": {"agree": 0, "disagree": 0, "too_close_to_tell": 1}}, "r2SCAN against HSE06": {"on_each_member's_sign": {"agree": 2, "disagree": 0}, "on_each_pair's_order": {"agree": 0, "disagree": 0, "too_close_to_tell": 1}, "mean_difference": 0.0005, "mean_absolute_difference_as_percent_of_the_mean_size": 1.8, "mean_absolute_difference_in_changes_between_members_as_percent_of_their_mean_size": null}, "TASK against HSE06": {"on_each_member's_sign": {"agree": 2, "disagree": 0}, "on_each_pair's_order": {"agree": 0, "disagree": 0, "too_close_to_tell": 1}, "mean_difference": -0.0015, "mean_absolute_difference_as_percent_of_the_mean_size": 5.4, "mean_absolute_difference_in_changes_between_members_as_percent_of_their_mean_size": null}}}]}